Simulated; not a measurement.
{"formula": "SnSe2", "space_group": "P-3m1", "property": "band gap's change with temperature", "method": {"name": "the non-adiabatic theory of Allen, Heine and Cardona, with r²SCAN's electrons and harmonic phonons from displaced atoms in a supercell", "program": "VASP 6.6.1, with our DFT code for the Born charges, the electronic permittivity and the expansion's effect on the gap; UPET 0.3.1 for the learned potentials; phonopy 4.13.0 to test the phonons; and our own scripts for the force constants, the longest polar waves, Fröhlich's estimate and the expansion", "known_error": "In our tests on tetrahedral group IV, III–V and II–VI semiconductors, 12 slopes near 300 K were typically 12% off measurement, mostly too gentle, and 15 zero-point shifts 40% off (most against the values in Miglio et al., arXiv:2011.12765), mostly too large in size, but other crystals may err far more: in LiH the method missed nearly all of the gap's measured fall from 0 to 300 K."}, "notes": ["The thermal expansion is by the quasi-harmonic approximation to first order, in the learned potential PET-OMAD, on a structure that the potential relaxed and DFT didn't. Its strains are put on the cell that is given, and DFT gives their effect on the gap.", "That expansion may be far off, as the learned potential that gives it has no dispersion, which layers, chains and molecules need.", "The phonons were calculated in one supercell, of 54 atoms and with one wave vector for its electrons, and interpolated to a mesh of 30×30×18, with a correction for longer polar waves.", "A broadening of the levels by 20 meV leaves the polar phonons' part of the slope unsure by about 20%, and usually too steep.", "Each shift, and each change of the cell, is from the static crystal, whose atoms are at rest. A band edge's shift is positive upward in energy. The edges' wave vectors are the ground state's, and a real or warm crystal may order its valleys otherwise. Excitons, spin–orbit coupling and the phonons' anharmonicity are left out.", "The vibrations are calculated without rVV10, in the cell that was relaxed with it.", "In our tests on layered HfS₂ and MoSe₂, the gap's fall from 0 to 300 K at a fixed lattice was a fifth and a half of the measured one (PMC9502516 and PMC8978178), and the expansion made both misses larger.", "Fröhlich's binding, αħω, is what the field of the polar phonons alone would give a carrier at its band edge, and is only for comparison. Its mass is the square of the mean of √m over directions and over the edge's bands, a polar phonon's energy from the edge.", "A band edge's k is in the reciprocal vectors of the cell that is given."], "caution": "Some of these results are doubtful; see the notes after them.", "values": {"slope_at_300_K_meV_per_K": null, "zero_point_shift_meV": null, "shift_at_300_K_meV": null}, "structure": {"cell": {"a": 3.825, "c": 6.233}, "sites": [["Sn", "1a", 0, 0, 0], ["Se", "2d", "1/3", "2/3", 0.2529]], "relaxed_in": "r²SCAN+rVV10", "starting_structure": "a measured one from the Crystallography Open Database"}, "measured": ["The measured band gap is 1.2 eV, an indirect gap, at 300 K, by optical absorption, on a film about 10 μm thick, taken here to be of the form with space group P-3m1 (Kudrynskyi et al., Advanced Functional Materials, 2020).", "A measured gap includes the effects of vibrations and of spin–orbit coupling, which usually narrow it, and an optical one is lower again by the exciton's binding. Where the gap is indirect, a value that isn't said to be direct or indirect may be the lowest direct gap."], "ground_state": {"method": "r²SCAN+rVV10", "program": "our DFT code", "energy_above_hull_meV_per_atom": 0, "band_gap_eV": 0.9, "band_gap_with_spin_orbit_eV": 0.87, "magnetic_order": "none"}, "notes_on_the_results": {"notes": ["No value is given.", "In r²SCAN a phonon branch is imaginary or nearly so between the wave vectors that were calculated.", "Either the crystal is close to a distortion or the interpolation fails, and harmonic averages can't be trusted.", "The run's numbers follow all the same, and may be far off.", "At a fixed lattice, zero-point motion moves the valence edge (at a point near k = (0.08, 0.08, 0)) by +48 meV and the conduction edge (at a point near k = (0, 0.47, 0.35)) by −28, and so the gap by −76.", "At 300 K these are +148, −47 and −195 meV.", "For comparison, the long-range field of polar phonons alone would bind a hole by 28 meV (α = 1.1, with ⟨√m⟩² = 1.1 electron masses), and an electron by 16 meV (α = 0.62, with ⟨√m⟩² = 0.37 electron masses).", "That is Fröhlich's αħω, with ε∞ = 9.2, ε₀ = 16.5 and a mean polar phonon of 25 meV.", "The phonons' mean energy is 17 meV.", "The atoms' root mean square displacements along one axis at 0 and 300 K are, in pm: Se 4.4 and 12.5; Sn 4.0 and 12.5.", "The expansion changes the volume by +0.03% at 0 K and +0.26% at 300 K, by which temperature it has changed a by +0.42% and c by −0.58%.", "That would move the gap by −17 meV at 0 K and −41 meV at 300 K, with a slope of −0.125 meV/K.", "At a fixed lattice, the gap changes by −0.527 meV/K near 300 K.", "With that expansion, which is itself unsure, the gap's shifts at 0 and 300 K would be −93 and −236 meV, with a slope of −0.651 meV/K.", "None of these shifts is settled.", "Halving that mesh moves the shifts at 0 and 300 K by 8 and 28 meV, and the slope by 0.06 meV/K.", "The valence edge's shift was taken 0.05 Å⁻¹ from it, at the nearest point that the sums' meshes hold, which makes it less sure.", "Some phonons come out imaginary or next to zero from the interpolation, and the imaginary ones are left out.", "In VASP's runs for the vibrations, the gap between the wave vectors of the ground state's edges is 0.93 eV before any shift.", "The modes that slide and bend the layers are therefore rough, and so is the slope, which they feed.", "The remaining notes are on the crystal's structure and ground state.", "At its size, the gap in r²SCAN+rVV10 is typically 20 to 40% too narrow, by our tests, and can be under half the real one."]}, "run_times": {"this_property": ["Our DFT code, r²SCAN single point (3 atoms, 320 k-points): 3 s on 4 vCPUs (AMD EPYC).", "Our DFT code, r²SCAN DFPT permittivity and Born charges with their ground state (3 atoms, 320 k-points, 1,568-point k-mesh for the field's response in a reduced basis): 5.7 min on 4 vCPUs (Intel Xeon).", "The learned potential PET-OMAD, relaxation, and quasi-harmonic phonons in supercells (3-atom unit cell): 43 s on 4 vCPUs (Intel Xeon).", "Our DFT code, r²SCAN+rVV10 single point, 4 runs (3 atoms, 576 k-points): 8 to 10 s each on 4 vCPUs (Intel Xeon), summing to 35 s.", "Our DFT code, r²SCAN+rVV10 single point with band energies, 8 runs (3 atoms, 320 k-points): from 5 s (bands at 42 k-points) to 10 s (bands at 54 k-points) on 4 vCPUs (Intel Xeon), summing to 54 s."]}}